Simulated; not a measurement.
{"formula": "YSnS", "space_group": "P4/nmm", "property": "optical response and colour of a metal", "method": {"name": "r²SCAN", "program": "dft", "known_error": "In our tests on 21 metals, its reflectance near 633 nm missed the measured one by 4 percentage points in the median, but by 19 to 28 in copper, TiN and AuAl₂, and in an earlier test by 38 in VN."}, "notes": ["The spectrum is that of independent particles, without local fields or spin–orbit coupling. The free electrons' damping isn't calculated, but taken as 0.1 eV. The transitions between bands are smeared by 0.1 eV, and their lifetimes, which would smooth peaks and dips, are left out.", "The lowest plasmon is taken as the first energy at which ε₁ rises through zero with an ε₂ under 2, or under 5 if that zero is sharp. The strongest peak of energy loss can lie far higher. Over 8 eV ε₁ often grazes zero, so the plasmon can be many eV wide, and another zero could have counted. Its energy hasn't been tested against measurement."], "structure": {"origin_choice": 2, "cell": {"a": 3.988, "c": 8.982}, "sites": [["Y", "2c", 0.25, 0.25, 0.3136], ["Sn", "2a", 0.75, 0.25, 0], ["S", "2c", 0.25, 0.25, 0.6222]], "relaxed_in": "r²SCAN", "starting_structure": "a calculated one from the Alexandria database"}, "values": {"unscreened_plasma_energy_of_free_electrons_eV": 5.41, "least_unscreened_plasma_energy_over_polarisations_eV": 1.87, "polarisation_of_plasmon_and_onset": "across c", "lowest_plasmon_eV": 16.3, "interband_onset_eV": null, "reflectance_percent": {"450 nm": 34, "550 nm": 38, "633 nm": 54, "650 nm": 54}, "permittivity_at_633_nm": {"ε1": 1.0, "ε2": 4.8}, "dip_in_reflectance": {"wavelength_nm": 490, "reflectance_percent": 30}, "interband_ε2": {"0.5 eV": 3.9, "0.75 eV": 2.0, "1 eV": 1.5, "1.25 eV": 2.9, "1.5 eV": 8.0, "2 eV": 4.0, "3 eV": 13, "5 eV": 6.5}, "colour_CIELAB": {"L*": 69, "a*": 13, "b*": 8, "C*": 15}, "sunlight_absorbed_by_an_opaque_piece_percent": 48, "daylight_through_a_10_nm_film_percent": 49, "width_of_hyperbolic_range_eV": 0.74, "absorption_of_a_small_sphere_in_water_um2_per_um3": {"400 to 700 nm": 19, "700 to 1350 nm": 6.3}, "mean_interband_ε2_from_800_to_2500_nm": 3.0}, "ground_state": {"method": "r²SCAN", "program": "dft", "energy_above_hull_meV_per_atom": 79, "magnetic_order": "none"}, "notes_on_the_results": {"notes": ["A reflectance is a flat surface's at normal incidence, and the colour is that of its mirror reflection in daylight. They and ε are means over polarisations. The film is free-standing, and the sunlight is AM1.5G. The sphere is far smaller than the wavelength, and a value for a range is a mean over photon energy. The dip is the lowest clear local minimum from 390 to 750 nm, and its place is only rough.", "The crystal is so anisotropic that the film is calculated from the whole tensor of ε, and not from its mean. The film's value is the daylight that passes through flat grains which are much wider than the wavelength, averaged over all their orientations, for unpolarised light that falls face on. A single crystal 10 nm thick would pass 44 to 60%, depending on its orientation. A film whose grains are far smaller than its thickness would pass 48%, by Bruggeman's effective medium. We haven't tested either model of the grains against a measured film, and grains of a size between them can give a value outside both.", "The free electrons' plasma energy is 5.41 eV (6.5 across c and 1.9 along c). The plasmon is given for light polarised across c, where the crystal conducts best. That polarisation's ε₁ first rises through zero at 2.34 eV, but with an ε₂ of 4.6 that is too damped to count as a plasmon. With such a loss a zero counts only if its width is under a fifth of its energy, and this one's width is 0.80 eV. The lowest zero that is sharp, or has little loss, is the plasmon at 16.30 eV.", "Up to 8 eV, the mean ε₂ of the transitions between bands has local peaks of 11 at 1.6 eV, 13 at 3.1 eV and 9.5 at 5.7 eV. For light polarised across c, the ε₂ of the transitions between bands is already over 1 at 0.3 eV, the lowest energy that is looked at, so no onset is given. A clear window, in which it stays under 1 just above the plasmon, is looked for only where the plasmon lies under 5 eV.", "At 633 nm, by axis, ε is −6.2 + 6.2i across c and 16 + 1.8i along c. Depending on the polarisation, it reflects 62% across c and 36% along c, a contrast of 27 points by the unrounded values.", "Between 0.5 and 5 eV, a small sphere of it in water absorbs with its most prominent peak at 4.34 eV, where its cross-section for each volume is 63 μm² per μm³ and ε is −1.4 + 5.7i for the polarisation that absorbs most. The sphere's plasmon needs ε₁ near −3.5 and a small ε₂.", "From 0.62 eV to 1.36 eV the crystal is hyperbolic: ε₁ is negative for one polarisation and positive for another, and in both larger in size than ε₂. The loss matters least at 1.03 eV, where ε is −28 + 5.4i across c and 9.5 + 1.9i along c. Its lower end is set by the positive ε₁, and just beyond it ε is 3.0 + 3.0i along c. Its upper end is set by the negative ε₁, and just beyond it ε is −6.6 + 6.7i across c."]}, "run_times": {"this_property": ["r²SCAN single point with independent-particle optics (6 atoms, 432 k-points, 83 bands, k·p interpolation between the k-points): 86 s on 4 vCPUs (Intel Xeon)."]}}